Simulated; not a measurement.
{"formula": "Ta4WIr5", "space_group": "P4/mmm", "property": "electric field gradients and quadrupole couplings", "method": {"name": "r²SCAN", "program": "dft", "known_error": "These runs use's own PAW data, which differ from the ground state's."}, "notes": ["The gradients are for atoms at rest. Vzz is the tensor's principal value of largest size. A coupling is the size of eQVzz/h, for the isotope's tabulated quadrupole moment Q (Stone, IAEA, INDC(NDS)-0833, 2021). A site's number counts its element's sites in the structure's order.", "Spin–orbit coupling is left out, which can move the gradients at and beside Ta, W and Ir. In our tests it moved some heavy elements' by next to nothing, and Bi's in Bi₂Se₃ by over half.", "We haven't compared a gradient at W with measurement, so the known error doesn't cover it."], "caution": "Some of these results are doubtful; see the notes after them.", "structure": {"cell": {"a": 2.841, "c": 19.36}, "sites": [["Ta", "2g", 0, 0, 0.1998], ["Ta", "2g", 0, 0, 0.3998], ["W", "1a", 0, 0, 0], ["Ir", "1d", 0.5, 0.5, 0.5], ["Ir", "2h", 0.5, 0.5, 0.0967], ["Ir", "2h", 0.5, 0.5, 0.2999]], "relaxed_in": "r²SCAN", "starting_structure": "a calculated one from the Alexandria database"}, "values": {"sites": {"Ta1": {"Vzz_1e21_V_per_m2": null}, "Ta2": {"Vzz_1e21_V_per_m2": null}, "W": {"Vzz_1e21_V_per_m2": 8.83, "asymmetry": 0.0}, "Ir1": {"Vzz_1e21_V_per_m2": 5.46, "asymmetry": 0.0, "Vzz_axis": "along c", "isotope": "191Ir", "quadrupole_coupling_size_MHz": 108, "highest_NQR_line_MHz": 53.9}, "Ir2": {"Vzz_1e21_V_per_m2": -4.24, "asymmetry": 0.0, "Vzz_axis": "along c", "isotope": "191Ir", "quadrupole_coupling_size_MHz": 83.7, "highest_NQR_line_MHz": 41.8}, "Ir3": {"Vzz_1e21_V_per_m2": 1.86, "asymmetry": 0.0, "Vzz_axis": "along c", "isotope": "191Ir", "quadrupole_coupling_size_MHz": 36.7, "highest_NQR_line_MHz": 18.3}}}, "ground_state": {"method": "r²SCAN", "program": "dft", "energy_above_hull_meV_per_atom": 39, "magnetic_order": "none"}, "notes_on_the_results": {"notes": ["In 10²¹ V/m², Vzz comes out as +0.52 (asymmetry 0.00) at Ta1 and −0.06 (asymmetry 0.00) at Ta2. That isn't given as a value, since it changes much with the k-points.", "At Ir1, a coarser mesh of k-points changes the gradient by 8%.", "At Ir3, a coarser mesh of k-points changes the gradient by 10%.", "By Löwdin's projections in the DFT code, Ir1's d orbitals hold 7.92 electrons, and dxy + dx²−y² − (dxz + dyz)/2 − dz² is +0.01, with z along the axis of Vzz; Ir2's d orbitals hold 7.89 electrons, and dxy + dx²−y² − (dxz + dyz)/2 − dz² is 0.00, with z along the axis of Vzz; Ir3's d orbitals hold 7.91 electrons, and dxy + dx²−y² − (dxz + dyz)/2 − dz² is +0.02, with z along the axis of Vzz. These counts move charge from anions to cations, so they compare only between sites with like neighbours, and to about 0.03 electron. A positive imbalance makes Vzz more positive, but uneven p orbitals, which aren't counted, often outweigh it.", "The gradient at Ir1, Ir2 and Ir3 is less sure than the known error says.", "At W, a coarser mesh of k-points may change the gradient by up to a quarter, or by 0.04 × 10²¹ V/m² where it is small."]}, "run_times": {"this_property": ["r²SCAN single point with electric field gradients (10 atoms, 2,400 k-points): 83 s on 4 vCPUs (Intel Xeon).", "r²SCAN single point with electric field gradients on a coarser k-mesh as a check (10 atoms, 1,296 k-points): 1.7 min on 4 vCPUs (Intel Xeon).", "r²SCAN single point (10 atoms, 576 k-points): 21 s on 4 vCPUs (AMD EPYC).", "Together these used 14 vCPU-minutes."]}}